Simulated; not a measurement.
{"formula": "CdPdF6", "space_group": "R-3", "property": "point defect", "of": {"defect": "F vacancy"}, "method": {"name": "r²SCAN supercell at one k-point, searched from several starting structures in PBEsol, corrected for its size, and set against HSE06's band edges", "program": "VASP 6.6.1, with our DFT code for the band edges and the permittivity, and pydefect 0.10.1 for the correction", "known_error": "Seven anion vacancies' levels were 0.6 eV from measured ones on average; formation energies were 0.5 eV off for Schottky and Frenkel pairs, nearly all in halides, and a like calculation of neutral oxygen vacancies was 0.8 eV off."}, "notes": ["Charges from +1 to −1 were calculated, in a supercell of 64 atoms whose images lie 10.2 Å apart. There, at one mean-value k-point, away from Γ, VASP relaxed seven defect structures with PBEsol, and then, with r²SCAN, the best at each charge that the defect held. A relaxation stops, often at its first step in the second functional, once it is predicted to gain under 4 meV more in the first or 8 meV in the second, and that gain is counted. One that runs out of steps may have up to 50 meV left. The size correction (after Kumagai and Oba) uses a static permittivity of 5.4 to 6.2 by axis.", "The remaining notes are on the crystal's structure and ground state.", "In our tests on compounds of Rh, Ir, Pd, Pt or Au with oxygen or a halogen, the gap in r²SCAN was typically 30 to 50% narrower than HSE06's, which may itself be too wide."], "caution": "Some of these results are doubtful; see the notes after them.", "values": {"host_band_gap_eV": 4.08, "stable_charges": [1, 0, -1], "transition_levels": [{"charges": "+1/0", "above_valence_band_eV": 1.56, "below_conduction_band_eV": 2.52}, {"charges": "0/-1", "above_valence_band_eV": 3.68, "below_conduction_band_eV": 0.41}], "formation_energy_with_fermi_level_at_valence_band_top_eV": {"+1": -0.3, "0": 1.26, "-1": 4.94}, "formation_energy_with_fermi_level_in_mid_gap_eV": 1.26, "growth_for_these_energies": {"favours_the_defect": "most", "chemical_potentials_from_elements_at_0_K_eV": {"F": -1.51}, "in_equilibrium_with": ["solid CdF₂ from the Materials Project", "solid PdF₃ from our own calculations"]}, "opposite_growth": {"chemical_potentials_from_elements_at_0_K_eV": {"F": -1.09}, "in_equilibrium_with": ["F₂ gas at 1000 K and 1 bar"], "adds_to_formation_energy_eV": 0.43}, "unpaired_electrons": {"+1": 0, "0": 1, "-1": 0}, "capture_of_a_carrier": {"charge_before": 1, "captures": "electron", "zero_phonon_line_eV": 2.52, "relaxation_energy_eV": 0.8, "mean_phonon_energy_meV": 65, "huang_rhys_factor": 12.2, "classical_barrier_to_nonradiative_capture_eV": 0.92, "emission_peak_if_radiative_eV": 1.72, "emission_width_at_300_K_eV": 0.58}}, "structure": {"cell": {"a": 5.085, "c": 14.476}, "sites": [["Cd", "3a", 0, 0, 0], ["Pd", "3b", 0, 0, 0.5], ["F", "18f", 0.0217, 0.3673, 0.0892]], "relaxed_in": "r²SCAN", "starting_structure": "a calculated one from the Materials Project"}, "ground_state": {"method": "r²SCAN", "program": "our DFT code", "energy_above_hull_meV_per_atom": 0, "magnetic_order": "none"}, "notes_on_the_results": {"notes": ["Aligned by the mean electrostatic potential, HSE06's valence-band top lies 1.27 eV below r²SCAN's, and its conduction-band bottom 0.51 eV above r²SCAN's, whose gap is 2.31 eV with the supercell's settings. Unless it is said below, a deep level stays put while those edges move, so its depth changes by that edge's shift.", "At a charge of +1, its nearest Pd (at first 1.92 Å away) moves about 0.1 Å outwards, and its nearest Cd (at first 2.23 Å away) moves about 0.35 Å outwards. At a charge of 0, with one unpaired electron and 72% of the atoms' spin on one Pd, its nearest Pd (at first 1.92 Å away) moves by under 0.05 Å on average, and its nearest Cd (at first 2.23 Å away) moves about 0.3 Å outwards. At a charge of −1, its nearest Pd (at first 1.92 Å away) moves about 0.4 Å inwards, and its nearest Cd (at first 2.23 Å away) moves about 0.4 Å inwards.", "At a charge of +1 the defect can capture an electron from the conduction-band bottom, which frees 2.52 eV. The atoms then move, by 3.1 amu^½ Å in mass-weighted distance, and give 0.80 eV to phonons, so the emission peaks at 1.72 eV. Of that relaxation, 0.27 eV is the correction for the cell's size, mostly for the ions' polarisation beyond it. The motion and its forces are only those within the cell. By the forces that set off that motion, the phonons' mean energy is 65 meV, and so the Huang–Rhys factor is 12. That makes the band 0.54 eV wide at half its height in the cold, and 0.58 eV at 300 K. The two states' parabolas cross 0.92 eV up, which is the classical barrier to capture without light. Any error in HSE06's gap passes into these energies. Stiff modes rule the phonons' mean energy, so the Huang–Rhys factor is a lower bound. The electron is taken from its band's edge, though by this method it first traps itself in this crystal, by 0.93 eV, which would lower the zero-phonon line by as much. In our tests in GaN, this method's emission peaks were 0.15 to 0.9 eV too low.", "F₂ is taken as no richer than at 1000 K and 1 bar, and all else is at 0 K. With the Fermi level less than 0.30 eV above the valence-band top its energy is below zero, so it would form until it had pushed the Fermi level back.", "The level (0/−1) lies inside r²SCAN's own conduction band, and would leave the gap if it moved with that edge to HSE06's. By this method, the last electron at a charge of −1 is bound hardly more deeply, if at all, than one that traps itself in the perfect crystal, which gains 0.93 eV with its self-interaction avoided. So it may belong or pass to the host, and that charge may not be stable. In such a compound of Pd, HSE06's gap may be too wide as well as too narrow, and the levels' depths err with it. The edges' error also passes into the formation energies of charged states, and of those with a shallow or localised carrier."]}, "run_times": {"this_property": ["Our DFT code, r²SCAN single point (8 atoms, 98 k-points): 5 s on 4 vCPUs (Intel Xeon).", "Our DFT code, HSE06 single point with band energies (8 atoms, 98 k-points, bands at 1 k-point): 40 s on 16 vCPUs (Intel Xeon).", "Our DFT code, r²SCAN single point with band energies (8 atoms, 196 k-points, bands at 4 k-points): 10 s on 4 vCPUs (Intel Xeon).", "Our DFT code, r²SCAN DFPT Γ-point phonons, permittivity and Born charges with their ground state (8 atoms, 162 k-points, further k-points of its own for the field's response): 20 s on 16 vCPUs (Intel Xeon).", "pydefect, finite-size charge corrections, 7 runs: 2 to 3 s each on 4 vCPUs, summing to 16 s.", "Its runs, timed or not, include those on the perfect crystal, and any on an element, but not those behind its hull of competing phases."]}}